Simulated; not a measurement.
{"formula": "YbRuIrGe2", "space_group": "I-4m2", "property": "orbital make-up of the electronic states", "method": {"name": "r²SCAN, with Löwdin's projections of the states", "program": "our DFT code", "known_error": "In our tests on 61 crystals, our DFT code and VASP agreed within 0.05 eV on a centre and 1 point on a share nine times in ten, but another choice of orbitals often changes a share by 10 to 60% of itself, and typically moves a centre by 0.1 eV, or by 0.3 for an early metal's d and 0.7 for a metal's p."}, "notes": ["Our DFT code projects the states on free atoms' orbitals, made orthogonal by Löwdin's method, and our own script averages over energy, so counts and shares are approximate.", "A shell's centre is the mean energy of the middle 80% of its filled states, over all its element's atoms, and its marks are the means around their 10% and 90% points. Its count includes its share of the bonds, so a formally empty shell has one too.", "Energies are from the Fermi level, and states are counted down to −12 eV, or −17 for Yb 5d, Ge 4s and Ge 4p. A shell may have gaps between its marks, so its centre is a mean and needn't be a level. Weight in a distant band can pull a mark far out, and the centre too.", "Densities of states are of both spins, and are converged to about 5%, except beside narrow peaks and in dips. Those at the Fermi level are averaged over about 0.1 eV, so beside a steep edge they take in its tail.", "The rest of the states lies in shells that aren't named, such as most elements' outer s, or in no orbital, as between the atoms. Most metals' empty p shells aren't projected on, so their neighbours' counts and shares take in part of that weight.", "The d shell of Yb is wide enough to take in part of the neighbours' states, so its weight in the filled states and at the Fermi level can be too high.", "These states are calculated without spin–orbit coupling, which would split Ir 5d and Yb 4f.", "The remaining notes are on the crystal's structure and ground state.", "r²SCAN binds trivalent Yb too weakly, by about 0.6 eV for each Yb atom beyond its usual error, and divalent YbCl₂ by 0.4, in our tests against measurement. It also puts Yb's filled 4f levels too high, which narrows the gap of a compound of divalent Yb or closes it."], "caution": "The crystal's structure or ground state is in some doubt; see the notes after the results.", "values": {"filled_shells": {"Yb 5d": {"electrons_per_atom": 1.8, "centre_eV": -4.12, "lower_mark_eV": -10.2, "upper_mark_eV": -0.4}, "Yb 4f": {"electrons_per_atom": 13.6, "centre_eV": -0.53, "lower_mark_eV": -0.8, "upper_mark_eV": -0.2}, "Ru 4d": {"electrons_per_atom": 7.5, "centre_eV": -2.3, "lower_mark_eV": -5.0, "upper_mark_eV": -0.7}, "Ir 5d": {"electrons_per_atom": 8.1, "centre_eV": -3.11, "lower_mark_eV": -5.4, "upper_mark_eV": -1.2}, "Ge 4s": {"electrons_per_atom": 1.2, "centre_eV": -9.61, "lower_mark_eV": -11.1, "upper_mark_eV": -4.9}, "Ge 4p": {"electrons_per_atom": 2.8, "centre_eV": -3.91, "lower_mark_eV": -6.5, "upper_mark_eV": -1.4}}, "states_at_the_fermi_level_per_eV_per_atom": 0.79, "mean_states_per_eV_per_atom_in_ranges_from_the_fermi_level": {"−1.5 to 0 eV": 2.45, "−0.3 to 0 eV": 1.86, "0 to 0.3 eV": 0.44, "0 to 1.5 eV": 0.38}, "shares_at_the_fermi_level_percent": {"Yb 4f": 60, "Ru 4d": 14, "Ge 4p": 7, "Yb 5d": 7, "Ir 5d": 7, "Ge 4s": 1, "the rest": 3}, "states_at_the_fermi_level_per_eV_per_atom_of_its_element": {"Yb 5d": 0.27, "Yb 4f": 2.39, "Ru 4d": 0.55, "Ir 5d": 0.27, "Ge 4s": 0.028, "Ge 4p": 0.15}}, "structure": {"cell": {"a": 4.194, "c": 10.026}, "sites": [["Yb", "2a", 0, 0, 0], ["Ru", "2c", 0, 0.5, 0.25], ["Ir", "2d", 0, 0.5, 0.75], ["Ge", "4e", 0, 0, 0.3726]], "relaxed_in": "r²SCAN", "starting_structure": "a calculated one from the Open Quantum Materials Database"}, "ground_state": {"method": "r²SCAN", "program": "our DFT code", "energy_above_hull_meV_per_atom": 0, "magnetic_order": "ferromagnetic", "kind_of_order_is_decided_in_this_method": false}, "notes_on_the_results": {"notes": ["Within 1.5 eV of the Fermi level the density of states, per eV and atom and averaged over about 0.1 eV, is highest (7.99) at −0.60 eV. It stays above half of that from −0.68 to −0.43 eV. Within 1.5 eV of the Fermi level it is lowest (0.30) at +1.00 eV.", "The remaining notes are on the crystal's structure and ground state.", "The magnetic order is undecided, since the lowest states are too close to rank with confidence. DFT often gives a metal weak moments that the real one lacks, so this one's may not be real.", "Spin–orbit coupling takes the ground state's density of states at the Fermi level from 0.79 to 1.30 per eV per atom. So large a change may come from a sharp peak, and is then unreliable."]}, "run_times": {"this_property": ["Our DFT code, r²SCAN single point with density of states (5 atoms, 9×9×9 k-mesh, 17×17×17 k-mesh for the density of states, spin-polarised): 2.5 min on 16 vCPUs (Intel Xeon)."]}}